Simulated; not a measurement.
{"formula": "Ni2HTeO6", "space_group": "P1", "property": "relaxed structure and formation energy", "method": {"name": "r²SCAN+U (U = 2.4 eV on Ni)", "program": "dft", "known_error": "On oxides and halides with a U in our tests, it missed measured formation enthalpies by 0.03 eV per atom and volumes by 1% on average. Its competing phases and elements may have used any of our builds. Put on one zero, their energies agreed within 0.13 meV per atom in nine of ten, but about one magnetic run in fifty ended in another state."}, "notes": ["A learned potential took the relaxation's first steps, and DFT finished it. No distortion of lower symmetry was looked for, except any that an order of spins or orbitals brings, so the crystal may be unstable against one.", "The values with spin–orbit coupling rest on a further run, with no atom moved and the spins started along c. All the others leave it out.", "The hull is built from a list of measured and predicted phases of these elements, in the same method. Most of those were relaxed by a learned potential and then loosely by DFT, which in a few left the potential's cell as it was.", "The energies of the metals with a U, and of O₂, F₂ and Cl₂, each have a shift that is fitted to measured formation enthalpies.", "A label such as Ni1 counts that element's sites, in the structure's order.", "The formation energy is relative to Ni's fitted energy, H₂ molecules, trigonal Te and O₂'s fitted energy.", "Our list of phases has no other structure of this formula, so none was compared.", "Its gap is called direct or indirect in the zone of the magnetic cell, which is twice as large as the crystal's primitive cell and folds its bands.", "In our tests on oxides of divalent Mn or Ni, the gap in r²SCAN with a U was mostly too narrow, by up to 1.8 eV.", "r²SCAN+U can choose the wrong magnetic order, or give one to a crystal that really has none."], "caution": "Some of these results are doubtful; see the notes after them.", "values": {"formation_energy_eV_per_atom": -1.081, "energy_above_hull_meV_per_atom": 80, "band_gap_eV": 0.81, "gap_is_direct": false, "least_direct_gap_eV": 0.83, "density_g_per_cm3": 5.48, "volume_Å3_per_atom": 10.37, "magnetic_order": "antiferromagnetic", "kind_of_order_is_decided_in_this_method": true, "net_moment_μB_per_formula_unit": 0.0, "formation_energy_with_spin_orbit_eV_per_atom": -1.075, "band_gap_with_spin_orbit_eV": 0.8, "dimensions_of_bonding": 3, "is_polar": true, "nearest_neighbours_Å": {"H–O": 0.98, "Te–O": 1.87, "Ni–O": 1.89}, "neighbours": {"Ni1": "6 O at 2.00 to 2.25 Å [NiO₆ octahedron, uneven bonds, angles 73 to 99°]", "Ni2": "6 O at 1.89 to 2.12 Å [NiO₆ octahedron, uneven bonds, angles 81 to 95°]", "H": "1 O at 0.98 Å, facing 1 O at 2.31 Å (O–H···O 141°)", "Te": "6 O at 1.87 to 2.05 Å [TeO₆ octahedron, angles 82 to 102°]", "O1, O2, O3 and O5": "2 Ni at 1.90 to 2.13 Å and 1 Te at 1.87 to 1.93 Å", "O4": "1 H at 0.98 Å, 1 Te at 2.05 Å and 2 Ni at 2.12 and 2.25 Å", "O6": "2 Ni at 1.89 and 2.14 Å and 1 Te at 1.95 Å"}, "shortest_distances_of_other_pairs_Å": {"Ni–Ni": 3.56}, "lowest_mixture_of_other_formulas": [{"formula": "Ni3TeO6", "space_group": "R3", "share_of_atoms": 0.5, "formation_energy_eV_per_atom": -1.263, "structure_is_from": "the Materials Project"}, {"formula": "NiTeO4", "space_group": "P2_1/c", "share_of_atoms": 0.3, "formation_energy_eV_per_atom": -1.219, "structure_is_from": "the Materials Project"}, {"formula": "H2O", "space_group": "Cmc2_1", "share_of_atoms": 0.15, "formation_energy_eV_per_atom": -1.094, "structure_is_from": "the Materials Project"}, {"formula": "O2", "share_of_atoms": 0.05}], "energy_above_that_mixture_meV_per_atom": 80}, "structure": {"cell": {"a": 4.903, "b": 5.102, "c": 5.464, "alpha": 63.99, "beta": 89.53, "gamma": 60.98}, "sites": [["Ni", "1a", 0, 0, 0], ["Ni", "1a", 0.4673, 0.0499, 0.4532], ["H", "1a", 0.392, 0.522, 0.7057], ["Te", "1a", 0.7917, 0.4082, 0.4036], ["O", "1a", 0.0806, 0.2093, 0.2108], ["O", "1a", 0.1859, 0.2143, 0.6678], ["O", "1a", 0.4047, 0.5291, 0.2003], ["O", "1a", 0.5852, 0.5346, 0.6937], ["O", "1a", 0.7173, 0.8615, 0.2277], ["O", "1a", 0.8322, 0.9707, 0.6583]], "relaxed_in": "r²SCAN+U (U = 2.4 eV on Ni)", "before_relaxation": {"source": "a calculated one from the Alexandria database", "space_group": "P1", "cell": {"a": 4.979, "b": 5.154, "c": 5.557, "alpha": 63.7, "beta": 89.92, "gamma": 61.33}, "sites": [["Ni", "1a", 0, 0, 0], ["Ni", "1a", 0.4668, 0.0516, 0.4522], ["H", "1a", 0.3933, 0.5229, 0.6973], ["Te", "1a", 0.7925, 0.41, 0.4011], ["O", "1a", 0.0776, 0.2129, 0.209], ["O", "1a", 0.182, 0.2135, 0.6705], ["O", "1a", 0.4061, 0.5272, 0.1991], ["O", "1a", 0.5837, 0.5388, 0.6873], ["O", "1a", 0.7173, 0.8638, 0.2215], ["O", "1a", 0.8322, 0.9716, 0.6578]]}}, "notes_on_the_results": {"notes": ["Through its 6 O, Ni1 shares a face with 1 Te, and corners with 6 Ni (Ni–O–Ni 128 to 144°) and 3 Te. Through its 6 O, Ni2 shares edges with 3 Te, and corners with 6 Ni (Ni–O–Ni 128 to 144°). Through its 6 O, Te shares a face with 1 Ni, edges with 3 Ni, and corners with 3 Ni.", "The relaxed crystal is itself among the listed phases, one from Alexandria.", "Occupations of the d shells' natural orbitals, out of 1 for each spin, with U = 2.4 eV on Ni: Ni1, majority 1.00 × 2, 0.99 × 2, 0.98 and minority 1.00 × 2, 0.99, 0.14, 0.13; Ni2, majority 1.00 × 3, 0.99, 0.65 and minority 1.00 × 2, 0.99, 0.32, 0.21.", "The electrons with a U may settle in several states, and this is the lowest that a search found in this cell."]}, "run_times": {"relaxation_and_ground_state": ["The learned potential PET-OMat, first guess at the structure, which DFT may not use (10 atoms): 11 s on 4 vCPUs (AMD EPYC).", "r²SCAN+U single point, 7 runs: from 17 s (20 atoms, 24 k-points, spin-polarised, light settings) to 41 s (10 atoms, 100 k-points, spin-polarised) on 4 vCPUs (Intel Xeon), summing to 3.0 min.", "r²SCAN+U single point, 22 runs (spin-polarised): from 8 s (10 atoms, 180 k-points, light settings) to 47 s (20 atoms, 192 k-points) on 16 vCPUs, summing to 8.7 min.", "r²SCAN+U search for the lowest filling of the orbitals, 3 runs (spin-polarised, light settings): from 22 s (20 atoms, 12 k-points) to 51 s (10 atoms, 3×3×3 k-mesh) on 4 vCPUs (Intel Xeon), summing to 1.9 min.", "r²SCAN+U relaxation, 2 runs (spin-polarised): 44 s (10 atoms, 180 k-points, 8 steps) and 69 s (20 atoms, 90 k-points, 7 steps) on 16 vCPUs (Intel Xeon).", "r²SCAN+U single point with band energies, 4 runs (20 atoms, spin-polarised): from 36 s (60 k-points, bands at 13 k-points) to 2.2 min (192 k-points, bands at 314 k-points) on 16 vCPUs (Intel Xeon), summing to 4.6 min.", "r²SCAN+U+SOC single point with band energies (20 atoms, 60 k-points, bands at 13 k-points): 26 s on 16 vCPUs (AMD EPYC).", "Together these used 4.5 vCPU-hours."]}}